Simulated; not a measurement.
{"formula": "Sr5Ca3Mn7TiO24", "space_group": "Cm", "property": "refractive index and optical absorption", "method": {"name": "r²SCAN+U by independent particles, moved to HSE06's gap, without excitons, local fields, phonons or spin–orbit coupling", "program": "dft", "known_error": "We have no test on magnets, and in our tests on 54 other crystals with direct gaps over 1.2 eV, it missed the refractive index measured below the gap by 3% on average."}, "notes": ["The onsets share the error of HSE06's gap. In our tests on 44 magnetic insulators of 3d metals, HSE06 missed the measured gap, mostly an edge of absorption, by 0.7 eV on average, and was usually too wide.", "The remaining notes are on the crystal's structure and ground state.", "In our tests on oxides, the gap in r²SCAN with a U missed measured ones by 0.5 eV on average, and was about as often too wide as too narrow.", "r²SCAN+U can choose the wrong magnetic order, or give one to a crystal that really has none."], "caution": "Some of these results are doubtful; see the notes after them.", "values": {"refractive_index_at_long_wavelengths": 2.55, "electronic_permittivity": 6.5, "refractive_index_at_589_nm": 2.9, "refractive_index_at_589_nm_by_polarisation": {"along b": 2.88, "nearly perpendicular to the bc plane": 2.91, "at 5° from c": 2.92}, "birefringence_at_long_wavelengths": 0.018, "birefringence_at_589_nm": 0.042, "abbe_number": null, "onset_of_direct_absorption_at_1_per_μm_eV": 2.34, "onset_above_band_gap_eV": 0.33, "onset_of_direct_absorption_at_10_per_μm_eV": 2.54, "direct_absorption_at_589_nm_per_μm": 0.0089, "efficiency_of_an_ideal_solar_cell_0.5_μm_thick_by_direct_absorption_percent": 13.7}, "structure": {"cell": {"a": 10.766, "b": 10.693, "c": 7.545, "beta": 90.01}, "sites": [["Sr", "2a", 0, 0, 0], ["Sr", "2a", 0.0001, 0, 0.4978], ["Sr", "2a", 0.5023, 0, 0.4974], ["Sr", "4b", 0.249, 0.2519, 0.4974], ["Ca", "2a", 0.5002, 0, 1.0001], ["Ca", "4b", 0.2512, 0.2521, 1.0003], ["Mn", "2a", 0.2508, 0, 0.246], ["Mn", "2a", 0.7488, 0, 0.2455], ["Mn", "2a", 0.7488, 0, 0.7517], ["Mn", "4b", 0.5007, 0.249, 0.2455], ["Mn", "4b", 0.5008, 0.2491, 0.7519], ["Ti", "2a", 0.251, 0, 0.7525], ["O", "2a", 0.2307, 0, 0.0027], ["O", "2a", 0.2701, 0, 0.494], ["O", "2a", 0.7226, 0, 0.9986], ["O", "2a", 0.769, 0, 0.4981], ["O", "4b", 0.0295, 0.2511, 0.9988], ["O", "4b", 0.1233, 0.127, 0.7314], ["O", "4b", 0.1244, 0.3756, 0.2666], ["O", "4b", 0.1253, 0.1253, 0.268], ["O", "4b", 0.1245, 0.3756, 0.7294], ["O", "4b", 0.3718, 0.3723, 0.2211], ["O", "4b", 0.3718, 0.3724, 0.7763], ["O", "4b", 0.3761, 0.125, 0.214], ["O", "4b", 0.3781, 0.1268, 0.7778], ["O", "4b", 0.4802, 0.2489, 0.4976]], "relaxed_in": "r²SCAN+U (U = 1.7 eV on Mn and 1.4 eV on Ti)", "starting_structure": "a calculated one from the Alexandria database"}, "ground_state": {"method": "r²SCAN+U", "program": "dft", "energy_above_hull_meV_per_atom": 38, "magnetic_order": "ferrimagnetic", "kind_of_order_is_decided_in_this_method": false}, "notes_on_the_results": {"notes": ["Every transition is moved up by 1.03 eV, which makes the least direct gap 2.02 eV, as in HSE06. That is also its band gap, to within 0.02 eV. The calculated cell is nearly 4 copies of a smaller one, whose bands it folds together, so the least direct gap here may be an indirect gap of that smaller cell.", "The transition across r²SCAN+U's least direct gap, at Γ in this cell's folded zone, is forbidden or nearly so: its Kane energy 2|p|²/m is under 0.01 eV. The first transition at that point whose mean Kane energy is 1 eV or more lies 0.48 eV higher.", "Direct absorption that is under 1 per μm, but can still matter in a thick piece, begins at the least direct gap of 2.02 eV.", "The polarisations' onsets lie close together: their spread, from where one reaches 1 per μm to where all do, is 0.03 eV.", "Up to 9 eV, the mean ε₂, smoothed by 0.1 eV, has peaks of 7.2 at 3.2 eV, 7.9 at 5.2 eV and 6.5 at 6.2 eV.", "Light of 589 nm lies above the direct gap, so the index there is the real part of a complex one, which we haven't tested and which can change fast with the wavelength. The mean index rises by 0.5877 from 656 to 486 nm, for an Abbe number of 3.2, which doesn't count, since the crystal absorbs at or near those wavelengths.", "Sunlight (AM1.5G) offers 14.3 mA/cm² above the band gap of 2.01 eV, of which a film 500 nm thick on a mirror, with no reflection at its front, absorbs 8.8. With only the radiative loss of a perfect absorber with that gap, a film's efficiency would be 13.7%. That is as uncertain as the absorption near the edge.", "The shift exceeds the gap that it corrects, so the strength of the absorption near the edge is uncertain. Where that absorption is strong, the index is uncertain too, even at long wavelengths. In a magnet one shift for all transitions is crude, and those within an ion's own shell, which colour many such crystals, are missing.", "The remaining notes are on the crystal's structure and ground state.", "The magnetic order is undecided, since the lowest states are too close to rank with confidence.", "In rougher runs, whose k-points may differ, another magnetic order lies only 1.9 meV per Mn above the one that is given, and has a gap in r²SCAN+U that is about 0.3 eV narrower."]}, "run_times": {"this_property": ["HSE06 single point with band energies (40 atoms, 16 k-points, bands at 2 k-points, spin-polarised): 4.6 min on 16 vCPUs (Intel Xeon).", "r²SCAN+U single point with independent-particle optics (40 atoms, 96 k-points, 24-point k-mesh for the optics, 354 bands, k·p interpolation between the k-points, spin-polarised): 7.3 min on 16 vCPUs (Intel Xeon).", "r²SCAN+U single point with independent-particle optics (40 atoms, 96 k-points, 1 k-point for the optics, 129 empty bands, spin-polarised): 2.5 min on 16 vCPUs (AMD EPYC).", "Together these used 3.8 vCPU-hours."]}}